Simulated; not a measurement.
{"formula": "Ni15Al4Si", "space_group": "P4/mmm", "property": "magnetic moments under pressure", "method": {"name": "r²SCAN, from cells of slightly less and more volume with the shape and atoms relaxed, at 0 K", "program": "dft", "known_error": "In our tests of r²SCAN on three strongly magnetic metals, the net moment's fall with pressure was within 12% of the measured one in two of them, but three times too small in YFe₂, and in 29 crystals whose d ln m/d ln V was 1 or more, another meta-GGA found no magnetic order in half, and typically differed by a factor of two in the rest."}, "caution": "The crystal's structure or ground state is in some doubt; see the notes after the results.", "values": {"log_moment_slope_with_log_volume": 1.01, "hydrostatic_bulk_modulus_GPa": 209}, "structure": {"cell": {"a": 3.513, "c": 17.583}, "sites": [["Ni", "1a", 0, 0, 0], ["Ni", "2e", 0, 0.5, 0.5], ["Ni", "2g", 0, 0, 0.1972], ["Ni", "2g", 0, 0, 0.3992], ["Ni", "4i", 0, 0.5, 0.0961], ["Ni", "4i", 0, 0.5, 0.2986], ["Al", "2h", 0.5, 0.5, 0.1982], ["Al", "2h", 0.5, 0.5, 0.3992], ["Si", "1c", 0.5, 0.5, 0]], "relaxed_in": "r²SCAN", "starting_structure": "a calculated one from the Alexandria database"}, "ground_state": {"method": "r²SCAN", "program": "dft", "energy_above_hull_meV_per_atom": 1, "magnetic_order": "ferromagnetic"}, "notes_on_the_results": {"notes": ["With 2% less and more volume (steps of 0.02 in ln V), and the shape and atoms relaxed, in the same magnetic order, the pressure changes by +4.37 and −3.98 GPa, which is a bulk modulus of 209 GPa. Each 1% of volume changes a by 0.33% and c by 0.34%.", "The integral of the spin density's size, which is 0.30 μB per atom, changes by −1.98% when squeezed and by +2.07% when stretched, so d ln m/d ln V is 1.01. The net moment changes by −0.043 and +0.046 μB per formula unit.", "The remaining notes are on the crystal's structure and ground state.", "DFT often gives a metal weak moments that the real one lacks, so this one's may not be real."]}, "run_times": {"this_property": ["r²SCAN relaxation in a fixed cell, 7 runs (20 atoms, 392 k-points, spin-polarised): from 46 s (2 steps) to 89 s (3 steps) on 16 vCPUs (Intel Xeon), summing to 8.3 min."]}}